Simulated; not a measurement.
{"formula": "PuS2Br2", "space_group": "C2/m", "property": "Bader charges", "method": {"name": "r²SCAN+rVV10, with Bader's analysis of the density", "program": "our DFT code", "known_error": "In our tests on over 100 crystals, our DFT code's and VASP's mean charges of an element differed by 0.01 e in the median, and by about 0.3 e at most, in perchlorates, where our DFT code's match a calculation with all the electrons."}, "notes": ["A Bader charge is not an oxidation state: in a salt it's usually smaller, and in an alloy it also counts how the atoms share the space.", "Our own script averages the atoms' charges, and gives any maximum of the density on a bond between two like atoms of a non-metal or metalloid to those atoms.", "The values leave out spin–orbit coupling.", "The remaining notes are on the crystal's structure and ground state.", "A partly filled 5f shell has several states in r²SCAN, and a calculation can end in one that is up to 0.1 eV per atom above the lowest, with another gap and another ranking of the magnetic orders.", "r²SCAN puts the filled 5f levels of plutonium too high and the empty ones too low, so the real gap may be much wider than r²SCAN's, as it was by 1.5 to 2 eV in our tests of three dioxides.", "r²SCAN+rVV10 can choose the wrong magnetic order, or give one to a crystal that really has none."], "caution": "The crystal's structure or ground state is in some doubt; see the notes after the results.", "values": {"mean_charges_e": {"Pu": 1.96, "S": -0.39, "Br": -0.59}, "mean_basin_volumes_Å3": {"Pu": 18.5, "S": 27.6, "Br": 35.5}}, "structure": {"cell": {"a": 7.147, "b": 12.669, "c": 6.976, "beta": 111.66}, "sites": [["Pu", "4g", 0, 0.1478, 0], ["S", "4i", 0.1169, 0, 0.3113], ["S", "4i", 0.3051, 0, 0.1516], ["Br", "8j", 0.2618, 0.3068, 0.249]], "relaxed_in": "r²SCAN+rVV10", "starting_structure": "a calculated one from the Alexandria database"}, "ground_state": {"method": "r²SCAN+rVV10", "program": "our DFT code", "energy_above_hull_meV_per_atom": 22, "magnetic_order": "antiferromagnetic", "kind_of_order_is_decided_in_this_method": false}, "notes_on_the_results": {"notes": ["The remaining notes are on the crystal's structure and ground state.", "The ground state's moments on plutonium are the spins alone, without the orbital moments that spin–orbit coupling brings. The real moments on plutonium, and their order, may be quite different, or they may vanish.", "The magnetic order is undecided, since the lowest states are too close to rank with confidence."]}, "run_times": {"this_property": ["Our DFT code, r²SCAN+rVV10 single point with Bader charges (20 atoms, 80 k-points, spin-polarised): 33 s on 16 vCPUs (AMD EPYC)."]}}